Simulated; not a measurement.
{"material": "amorphous Nb₅₁Ge₁₇Ti₁₇La₁₅ oxide", "family": "optical oxide films and glasses", "design": {"base": "Nb", "second": "La", "second_percent": 15, "third": "Ge", "third_percent": 17, "fourth": "Ti", "fourth_percent": 17}, "nominal_atomic_percent": {"Ge": 5.35, "La": 4.72, "Nb": 16.04, "O": 68.55, "Ti": 5.35}, "method": "One cell of this glass, which learned potentials quenched from the melt and DFT then relaxed. One cell's values scatter about the glass's. Springs kept the hot anions from pairing. So fast a quench leaves more disorder than a real glass has, and the composition may really crystallise or unmix. VASP then calculated the cells in r²SCAN+rVV10 at one k-point, without spin. A cell counts as relaxed if no force is over 0.15 eV/Å. A learned potential proposes how the ions follow a strain or a field, and directions in which it slides are pinned. That can leave one cell's modulus a fifth too high. The moduli are Voigt's averages, an upper bound. Neighbours are counted within 1.32 times the cation's usual distance to its three nearest anions, and their means are over the cations. The mean bond length averages each kind of bond's median. The formation energy is from the elements' crystals and molecules, whose runs had their own cutoff and k-meshes, with no correction. The electrons' responses are plain r²SCAN's. The spectrum is of independent electrons on a finer mesh, with the empty bands raised by HSE06's shift. Tauc's line is fitted where α is 30,000 to 200,000 per cm, and no gap is given where it ends well below the cells' lowest transitions. The index is at 633 nm, from ε∞ in a finite field, with that spectrum's dispersion.", "check_against_measurements": {"summary": "Against measurements on dense films and bulk glasses of oxides and oxynitrides, this method's mean error, and its root-mean-square error in a change, were: density 1% low and 5% (45 cases); Young's modulus 18% low and 21% (29 cases); index 1% high and 3% (34 cases); dielectric constant κ 3% low and 37% (76 cases); Tauc gap 13% low and 23% (31 cases, and 1 with no value). Over amorphous materials of all sorts, they were 1% high and 2% for 50 bond lengths, and 1% high and 13% for 53 coordination numbers. No formation energy or thermal conductivity was compared.", "properties": {"density": {"bar": "met", "least_change_taken_as_resolved": "12%"}, "Young's modulus": {"bar": "missed, with an error in a change of 21% (23% among films), against a bar of 11% and 64% for predicting no change", "least_change_taken_as_resolved": "26%"}, "refractive index": {"bar": "missed, with an error in a change of 4.1% among films, against a bar of 3.5% and 19% for predicting no change", "least_change_taken_as_resolved": "7%"}, "dielectric constant κ": {"bar": "missed, with an error in a change of 37% (45% among films), against a bar of 15% and 90% for predicting no change", "least_change_taken_as_resolved": "57%"}, "Tauc gap": {"bar": "missed, with an error in a change of 23%, against a bar of 9% and 39% for predicting no change", "least_change_taken_as_resolved": "26%"}, "mean bond length": {"bar": "missed, with an error in a change of 2.7% among films, against a bar of 2% and 22% for predicting no change", "least_change_taken_as_resolved": "4%"}, "mean coordination number": {"bar": "missed, with an error in a change of 13% (15% among films), against a bar of 10% and 69% for predicting no change", "least_change_taken_as_resolved": "17%"}}}, "atoms_in_the_cell": {"Ge": 5, "La": 5, "Nb": 15, "O": 67, "Ti": 6}, "density_g_per_cm3": 4.649, "youngs_modulus_gpa": 75.611, "mean_coordination": 5.71, "mean_bond_length_angstrom": 2.073, "formation_energy_ev_per_atom": -2.914, "bulk_modulus_gpa": 51.637, "shear_modulus_gpa": 30.101, "failures": [], "structure_from_the_learned_potential": {"cubic_cell_side_angstrom": 11.164, "positions_angstrom": {"Ge": [[3.298, 4.867, 6.671], [4.382, 1.249, 10.273], [7.235, 7.707, 6.425], [8.017, 8.447, 2.279], [1.639, 0.439, 10.65]], "La": [[4.913, 9.68, 4.122], [6.801, 0.085, 7.717], [7.754, 8.107, 9.545], [7.259, 5.086, 0.536], [0.738, 4.58, 2.909]], "Nb": [[3.506, 2.184, 4.206], [5.486, 5.577, 8.791], [4.725, 5.41, 3.447], [1.978, 8.956, 1.687], [8.416, 3.126, 8.878], [9.619, 2.842, 4.675], [4.183, 8.47, 7.383], [6.32, 2.392, 2.593], [2.414, 3.89, 9.934], [1.049, 8.873, 9.296], [7.888, 5.535, 4.054], [7.643, 0.065, 0.056], [10.5, 10.858, 6.738], [0.072, 4.704, 7.378], [2.462, 1.413, 7.722]], "O": [[0.121, 7.433, 9.93], [1.207, 9.78, 11.101], [4.916, 4.125, 7.298], [8.248, 7.01, 5.191], [6.871, 6.503, 7.727], [7.978, 2.074, 3.627], [10.552, 9.596, 5.298], [0.487, 1.213, 0.538], [3.664, 5.369, 9.839], [7.297, 9.366, 3.572], [4.185, 0.883, 8.525], [6.891, 11.117, 5.378], [2.447, 3.469, 7.739], [9.182, 4.248, 10.229], [0.715, 10.522, 2.424], [3.6, 9.402, 2.185], [10.545, 2.402, 2.976], [3.252, 0.455, 0.186], [4.138, 6.412, 7.368], [1.132, 8.161, 3.15], [10.987, 3.889, 5.474], [4.767, 7.143, 3.669], [9.73, 8.281, 2.523], [5.867, 0.431, 10.632], [6.081, 5.295, 5.063], [9.452, 4.794, 3.434], [9.088, 0.726, 0.99], [0.841, 0.834, 6.888], [8.843, 6.688, 10.897], [5.414, 9.229, 8.489], [2.597, 8.227, 8.563], [5.64, 8.223, 5.948], [7.179, 2.577, 7.381], [9.562, 10.849, 3.223], [4.982, 5.605, 1.383], [5.601, 2.486, 4.887], [9.104, 0.301, 7.642], [2.865, 5.589, 2.635], [6.67, 4.446, 2.885], [1.663, 5.599, 6.674], [8.148, 3.988, 5.415], [2.483, 7.437, 0.61], [8.167, 10.351, 9.734], [7.99, 8.976, 7.307], [7.516, 6.771, 2.445], [10.077, 5.973, 7.627], [3.705, 0.486, 3.717], [8.085, 1.644, 9.817], [11.015, 9.45, 7.993], [4.181, 2.956, 10.34], [10.947, 5.43, 0.967], [6.856, 2.679, 0.91], [6.71, 4.276, 9.353], [1.78, 10.905, 9.01], [3.558, 4.506, 4.943], [5.959, 6.664, 10.215], [3.533, 9.686, 6.235], [0.705, 4.741, 9.342], [10.032, 3.166, 7.894], [4.51, 3.05, 2.686], [9.747, 1.177, 5.374], [1.804, 2.059, 9.608], [3.289, 1.672, 6.115], [1.896, 2.683, 3.582], [6.439, 0.44, 2.542], [2.123, 4.293, 0.55], [7.554, 9.334, 0.813]], "Ti": [[10.639, 0.839, 2.001], [7.807, 0.117, 3.876], [6.293, 3.588, 6.054], [3.283, 5.82, 0.844], [10.418, 5.755, 10.547], [10.801, 9.364, 3.512]]}}, "structure_relaxed_by_dft": {"cubic_cell_side_angstrom": 11.082, "positions_angstrom": {"Ge": [[3.243, 4.838, 6.633], [4.294, 1.181, 10.179], [7.268, 7.758, 6.342], [8.066, 8.356, 2.363], [1.519, 0.456, 10.491]], "La": [[4.994, 9.679, 4.046], [6.706, 0.103, 7.794], [7.8, 8.088, 9.553], [7.154, 4.941, 0.547], [0.742, 4.516, 2.924]], "Nb": [[3.453, 2.337, 4.14], [5.501, 5.624, 8.684], [4.734, 5.415, 3.421], [2.045, 9.009, 1.643], [8.366, 3.029, 8.852], [9.499, 2.756, 4.661], [4.139, 8.449, 7.239], [6.073, 2.178, 2.714], [2.461, 3.867, 9.845], [1.018, 8.743, 9.246], [7.849, 5.457, 4.022], [7.457, 0.124, 0.289], [10.286, 10.707, 6.759], [0.051, 4.612, 7.368], [2.363, 1.341, 7.602]], "O": [[0.083, 7.297, 9.852], [1.101, 9.728, 10.98], [4.865, 4.119, 7.265], [8.249, 6.916, 5.169], [6.862, 6.563, 7.654], [7.826, 2.033, 3.597], [10.468, 9.487, 5.252], [0.41, 1.282, 0.451], [3.642, 5.341, 9.618], [7.405, 9.22, 3.742], [4.11, 0.895, 8.397], [6.739, 11.069, 5.338], [2.421, 3.406, 7.627], [9.142, 4.098, 10.258], [0.796, 10.507, 2.375], [3.655, 9.525, 2.138], [10.446, 2.339, 3.009], [3.115, 0.438, 0.156], [4.123, 6.406, 7.206], [1.294, 8.169, 3.122], [10.92, 3.683, 5.475], [4.752, 7.172, 3.588], [9.79, 8.113, 2.561], [5.712, 0.285, 10.536], [6.023, 5.298, 5.03], [9.416, 4.658, 3.439], [9.004, 0.855, 0.97], [0.708, 0.752, 6.778], [8.751, 6.537, 10.878], [5.345, 9.153, 8.401], [2.548, 8.186, 8.406], [5.657, 8.231, 5.868], [7.132, 2.522, 7.354], [9.557, 10.69, 3.09], [4.936, 5.625, 1.361], [5.558, 2.567, 4.91], [9.031, 0.432, 7.735], [2.805, 5.675, 2.637], [6.635, 4.353, 2.877], [1.6, 5.563, 6.622], [8.103, 3.955, 5.428], [2.509, 7.506, 0.508], [7.971, 10.311, 9.823], [8.046, 9.033, 7.219], [7.494, 6.679, 2.46], [9.905, 5.826, 7.575], [4.419, 0.949, 3.316], [7.835, 1.662, 9.865], [10.824, 9.349, 8.029], [4.156, 2.904, 10.253], [10.923, 5.395, 1.028], [6.521, 2.441, 0.987], [6.715, 4.292, 9.227], [1.744, 10.807, 8.861], [3.442, 4.418, 4.885], [5.934, 6.637, 10.161], [3.529, 9.689, 6.071], [0.694, 4.677, 9.299], [10.013, 3.046, 7.903], [4.411, 3.353, 2.724], [9.405, 0.995, 5.274], [1.757, 2.042, 9.449], [3.124, 1.581, 5.909], [1.863, 2.49, 3.347], [6.668, 0.224, 2.408], [2.161, 4.293, 0.537], [7.593, 9.209, 0.9]], "Ti": [[10.561, 0.836, 1.954], [7.888, 0.085, 3.98], [6.269, 3.606, 6.082], [3.221, 5.862, 0.883], [10.332, 5.627, 10.522], [10.824, 9.287, 3.493]]}}, "run_times": ["melt and quench on the learned potential PET-MAD-S 1.6 (with VASP's single points, to correct its pressure), 6 runs (98 to 102 atoms): 7,006 to 8,616 s each on 4 vCPUs (AMD EPYC).", "r²SCAN+rVV10 relaxation in VASP, 6 runs (98 to 102 atoms): 1,007 to 3,006 s each on 16 vCPUs (AMD EPYC, Intel Xeon).", "r²SCAN response to a field in VASP, 4 runs (101 to 102 atoms): 3,167 to 5,546 s each on 16 vCPUs (AMD EPYC, Intel Xeon).", "r²SCAN response to a field in VASP (again, by damped steps, as the Born charges had missed their sum rule), 2 runs (102 atoms): 7,153 to 9,262 s each on 16 vCPUs (AMD EPYC).", "r²SCAN+rVV10 force constants in VASP, 4 runs (101 to 102 atoms): 1,703 to 2,296 s each on 16 vCPUs (AMD EPYC, Intel Xeon).", "r²SCAN+rVV10 elastic constants in VASP, 6 runs (98 to 102 atoms): 2,196 to 3,712 s each on 16 vCPUs (AMD EPYC).", "HSE06 levels in VASP, 4 runs (101 to 102 atoms): 444 to 575 s each on 16 vCPUs (AMD EPYC, Intel Xeon).", "r²SCAN optical spectrum in VASP, 4 runs (101 to 102 atoms): 1,135 to 1,764 s each on 16 vCPUs (AMD EPYC, Intel Xeon)."]}